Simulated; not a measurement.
{"formula": "IrAl3", "space_group": "P4_2/mnm", "property": "electric field gradients and quadrupole couplings", "method": {"name": "r²SCAN", "program": "dft", "known_error": "These runs use's own PAW data, which differ from the ground state's."}, "notes": ["The gradients are for atoms at rest. Vzz is the tensor's principal value of largest size. A coupling is the size of eQVzz/h, for the isotope's tabulated quadrupole moment Q (Stone, IAEA, INDC(NDS)-0833, 2021). A site's number counts its element's sites in the structure's order.", "Spin–orbit coupling is left out, which can move the gradients at and beside Ir. In our tests it moved some heavy elements' by next to nothing, and Bi's in Bi₂Se₃ by over half."], "caution": "Some of these results are doubtful; see the notes after them.", "values": {"sites": {"Ir": {"Vzz_1e21_V_per_m2": 2.81, "asymmetry": 0.54, "Vzz_axis": "at right angles to c", "isotope": "191Ir", "quadrupole_coupling_size_MHz": 55.5, "highest_NQR_line_MHz": 29.0}, "Al1": {"Vzz_1e21_V_per_m2": -7.44, "asymmetry": 0.19, "isotope": "27Al", "quadrupole_coupling_size_MHz": 26.4, "highest_NQR_line_MHz": 7.86}, "Al2": {"Vzz_1e21_V_per_m2": -5.35, "asymmetry": 0.31, "isotope": "27Al", "quadrupole_coupling_size_MHz": 19.0, "highest_NQR_line_MHz": 5.58}}}, "structure": {"cell": {"a": 6.562, "c": 6.366}, "sites": [["Ir", "4f", 0.1546, 0.1546, 0], ["Al", "4c", 0, 0.5, 0], ["Al", "8j", 0.3597, 0.3597, 0.2376]], "relaxed_in": "r²SCAN", "starting_structure": "a guess, made by putting other elements into a known structure and scaling its cell"}, "ground_state": {"method": "r²SCAN", "program": "dft", "energy_above_hull_meV_per_atom": 133, "magnetic_order": "none"}, "notes_on_the_results": {"notes": ["By Löwdin's projections in the DFT code, Ir's d orbitals hold 8.24 electrons, and dxy + dx²−y² − (dxz + dyz)/2 − dz² is +0.05, with z along the axis of Vzz. These counts move charge from anions to cations, so they compare only between sites with like neighbours, and to about 0.03 electron. A positive imbalance makes Vzz more positive, but uneven p orbitals, which aren't counted, often outweigh it.", "The gradient at Ir is less sure than the known error says.", "At Al1 and Al2, a coarser mesh of k-points may change the gradient by up to a quarter, or by 0.04 × 10²¹ V/m² where it is small.", "The remaining notes are on the crystal's structure and ground state.", "The crystal lies 133 meV per atom above another structure of this formula, one from the Materials Project in space group P6_3/mmc."]}, "run_times": {"this_property": ["r²SCAN single point with electric field gradients (16 atoms, 686 k-points): 21 s on 4 vCPUs (Intel Xeon).", "r²SCAN single point with electric field gradients on a coarser k-mesh as a check (16 atoms, 320 k-points): 12 s on 4 vCPUs (Intel Xeon).", "r²SCAN single point (16 atoms, 320 k-points): 26 s on 4 vCPUs (Intel Xeon).", "Together these used 3.9 vCPU-minutes."]}}